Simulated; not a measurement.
{"material": "amorphous Si₀.₇Al₀.₃O₁.₈₅ on GaN", "family": "amorphous insulators on GaN and silicon carbide", "design": {"channel": "GaN", "host": "Si", "guest": "Al", "share": 0.3, "nitrogen": 0}, "what": "one periodic stack of amorphous Si₀.₇Al₀.₃O₁.₈₅ and GaN(0001), with two interfaces", "formula": "Al12Ga120H18N120O83Si28", "method": "Quenched from the melt with the learned potential PET-MAD, and partly relaxed in r²SCAN with the channel's inner planes held. The barriers use this stack's line-up, HSE06 edges for the channel, and dielectric-dependent PBE0 edges for the vibrating glass. The channel is two mirrored halves, whose backs are capped with hydrogen and face each other across a gap.", "check_against_measurements": {"summary": "Barriers for holes were compared with 18 photoemission values from three groups, mostly of simple oxides on GaN. A change of insulator within one group's values was 0.63 eV off, against 1.03 eV for predicting no change, but among the metal oxides alone it was hardly better than predicting no change. Barriers for electrons failed the same check (1.6 eV off, no better than no change), and oxynitrides, the interface's own dipole and the other properties are unchecked.", "properties": {"barrier for holes": {"bar": "missed, with an error in a change of 0.63 eV, where 0.5 was allowed and predicting no change gives 1.03", "least_change_taken_as_resolved": "0.65 eV"}}, "failed": {"barrier for electrons": "an error in a change of 1.63 eV, against a bar of 0.50 and 1.60 for predicting no change"}}, "caveats": ["The hybrid's gaps of these glasses can miss those of real films by about 2 eV either way. Silica's is 9.9 eV against a measured 8.9 (Afanas'ev and Stesmans, 2000), and MgO's barriers on GaN are 2.3 eV for holes and 0.1 for electrons, against a measured 1.2 and 2.8 (Supardan and colleagues, 2019)."], "caution": "Some of these results are doubtful; see the notes after them.", "against_photoemission": "This very pair wasn't compared. In the check's SiO₂ on GaN, the barrier for holes is within 0.1 eV of the median of 2 series of measurements (whose values span 1.2 eV). This design may miss by another amount.", "quench_ps": 13.8, "barriers_ev": {"electrons": 3.707, "holes": 2.076}, "r2scan_gap_at_one_k_point_ev": 2.239, "largest_force_left_ev_angstrom": 0.111, "structure_from_learned_potential": {"lattice_angstrom": [[9.567, 5.524, 0.0], [-9.567, 5.524, 0.0], [0.0, 0.0, 45.626]], "sites_fractional": [["Ga", 0.9971, 0.5061, 0.6166], ["Ga", 0.1639, 0.8335, 0.6106], ["Ga", 0.0031, 0.003, 0.6155], ["Ga", 0.1668, 0.3352, 0.6114], ["Ga", 0.3323, 0.666, 0.6132], ["Ga", 0.3337, 0.1667, 0.614], ["Ga", 0.4976, 0.4972, 0.6156], ["Ga", 0.6596, 0.8293, 0.6148], ["Ga", 0.4918, 0.9938, 0.6124], ["Ga", 0.6642, 0.3341, 0.6191], ["Ga", 0.8308, 0.6679, 0.6131], ["Ga", 0.8329, 0.1631, 0.6172], ["N", 0.1655, 0.6661, 0.6002], ["N", 0.3307, 0.9988, 0.5986], ["N", 0.1689, 0.169, 0.5998], ["N", 0.3318, 0.5004, 0.5994], ["N", 0.4963, 0.832, 0.599], ["N", 0.5015, 0.332, 0.6013], ["N", 0.6628, 0.6652, 0.601], ["N", 0.8314, 0.9979, 0.6021], ["N", 0.6649, 0.1639, 0.6042], ["N", 0.8284, 0.4972, 0.6013], ["N", 0.9995, 0.8378, 0.5994], ["N", 0.9947, 0.3347, 0.6024], ["Ga", 0.1664, 0.6657, 0.5576], ["Ga", 0.3332, 0.0002, 0.5567], ["Ga", 0.1672, 0.1664, 0.5575], ["Ga", 0.334, 0.5003, 0.5573], ["Ga", 0.4997, 0.833, 0.5571], ["Ga", 0.5011, 0.3335, 0.5587], ["Ga", 0.6657, 0.6663, 0.5582], ["Ga", 0.8331, 0.9998, 0.5588], ["Ga", 0.6672, 0.1674, 0.5593], ["Ga", 0.8322, 0.4988, 0.5587], ["Ga", 0.9995, 0.8343, 0.5572], ["Ga", 0.9985, 0.3338, 0.5586], ["N", 0.0, 0.5, 0.544], ["N", 0.1667, 0.8333, 0.544], ["N", 0.0, 0.0, 0.544], ["N", 0.1667, 0.3333, 0.544], ["N", 0.3333, 0.6667, 0.544], ["N", 0.3333, 0.1667, 0.544], ["N", 0.5, 0.5, 0.544], ["N", 0.6667, 0.8333, 0.544], ["N", 0.5, 0.0, 0.544], ["N", 0.6667, 0.3333, 0.544], ["N", 0.8333, 0.6667, 0.544], ["N", 0.8333, 0.1667, 0.544], ["Ga", 0.0, 0.5, 0.5011], ["Ga", 0.1667, 0.8333, 0.5011], ["Ga", 0.0, 0.0, 0.5011], ["Ga", 0.1667, 0.3333, 0.5011], ["Ga", 0.3333, 0.6667, 0.5011], ["Ga", 0.3333, 0.1667, 0.5011], ["Ga", 0.5, 0.5, 0.5011], ["Ga", 0.6667, 0.8333, 0.5011], ["Ga", 0.5, 0.0, 0.5011], ["Ga", 0.6667, 0.3333, 0.5011], ["Ga", 0.8333, 0.6667, 0.5011], ["Ga", 0.8333, 0.1667, 0.5011], ["N", 0.1667, 0.6667, 0.4871], ["N", 0.3333, 1.0, 0.4871], ["N", 0.1667, 0.1667, 0.4871], ["N", 0.3333, 0.5, 0.4871], ["N", 0.5, 0.8333, 0.4871], ["N", 0.5, 0.3333, 0.4871], ["N", 0.6667, 0.6667, 0.4871], ["N", 0.8333, 1.0, 0.4871], ["N", 0.6667, 0.1667, 0.4871], ["N", 0.8333, 0.5, 0.4871], ["N", 0.0, 0.8333, 0.4871], ["N", 1.0, 0.3333, 0.4871], ["Ga", 0.1667, 0.6667, 0.4442], ["Ga", 0.3333, 1.0, 0.4442], ["Ga", 0.1667, 0.1667, 0.4442], ["Ga", 0.3333, 0.5, 0.4442], ["Ga", 0.5, 0.8333, 0.4442], ["Ga", 0.5, 0.3333, 0.4442], ["Ga", 0.6667, 0.6667, 0.4442], ["Ga", 0.8333, 1.0, 0.4442], ["Ga", 0.6667, 0.1667, 0.4442], ["Ga", 0.8333, 0.5, 0.4442], ["Ga", 0.0, 0.8333, 0.4442], ["Ga", 1.0, 0.3333, 0.4442], ["N", 0.0, 0.5, 0.4301], ["N", 0.1667, 0.8333, 0.4301], ["N", 0.0, 0.0, 0.4301], ["N", 0.1667, 0.3333, 0.4301], ["N", 0.3333, 0.6667, 0.4301], ["N", 0.3333, 0.1667, 0.4301], ["N", 0.5, 0.5, 0.4301], ["N", 0.6667, 0.8333, 0.4301], ["N", 0.5, 0.0, 0.4301], ["N", 0.6667, 0.3333, 0.4301], ["N", 0.8333, 0.6667, 0.4301], ["N", 0.8333, 0.1667, 0.4301], ["Ga", 0.0, 0.5, 0.3873], ["Ga", 0.1667, 0.8333, 0.3873], ["Ga", 0.0, 0.0, 0.3873], ["Ga", 0.1667, 0.3333, 0.3873], ["Ga", 0.3333, 0.6667, 0.3873], ["Ga", 0.3333, 0.1667, 0.3873], ["Ga", 0.5, 0.5, 0.3873], ["Ga", 0.6667, 0.8333, 0.3873], ["Ga", 0.5, 0.0, 0.3873], ["Ga", 0.6667, 0.3333, 0.3873], ["Ga", 0.8333, 0.6667, 0.3873], ["Ga", 0.8333, 0.1667, 0.3873], ["N", 0.1667, 0.6667, 0.3732], ["N", 0.3333, 1.0, 0.3732], ["N", 0.1667, 0.1667, 0.3732], ["N", 0.3333, 0.5, 0.3732], ["N", 0.5, 0.8333, 0.3732], ["N", 0.5, 0.3333, 0.3732], ["N", 0.6667, 0.6667, 0.3732], ["N", 0.8333, 1.0, 0.3732], ["N", 0.6667, 0.1667, 0.3732], ["N", 0.8333, 0.5, 0.3732], ["N", 0.0, 0.8333, 0.3732], ["N", 1.0, 0.3333, 0.3732], ["H", 0.3333, 1.0, 0.3509], ["H", 0.1667, 0.1667, 0.3509], ["H", 0.3333, 0.5, 0.3509], ["H", 0.5, 0.8333, 0.3509], ["H", 0.6667, 0.6667, 0.3509], ["H", 0.6667, 0.1667, 0.3509], ["H", 0.8333, 0.5, 0.3509], ["H", 0.0, 0.8333, 0.3509], ["H", 1.0, 0.3333, 0.3509], ["Ga", 0.002, 0.4989, 0.9975], ["Ga", 0.1702, 0.8413, 0.9973], ["Ga", 0.0129, 0.0054, 0.0004], ["Ga", 0.1675, 0.3349, 0.0036], ["Ga", 0.3341, 0.6669, 0.0013], ["Ga", 0.3222, 0.163, 0.9963], ["Ga", 0.5095, 0.499, 0.0015], ["Ga", 0.6682, 0.8263, 0.9987], ["Ga", 0.4982, 0.9952, 0.001], ["Ga", 0.6665, 0.3274, 0.0009], ["Ga", 0.8403, 0.6678, 0.0033], ["Ga", 0.8325, 0.1653, 0.9989], ["N", 0.1683, 0.6701, 0.0121], ["N", 0.3336, 0.003, 0.0131], ["N", 0.1722, 0.1752, 0.0168], ["N", 0.343, 0.5055, 0.0134], ["N", 0.5032, 0.829, 0.0143], ["N", 0.501, 0.3297, 0.0139], ["N", 0.6703, 0.6646, 0.0159], ["N", 0.8371, 0.9979, 0.0114], ["N", 0.6644, 0.1621, 0.0142], ["N", 0.8343, 0.4944, 0.0132], ["N", 0.0071, 0.8349, 0.0149], ["N", 0.9966, 0.3334, 0.0143], ["Ga", 0.1663, 0.6677, 0.0561], ["Ga", 0.3327, 0.001, 0.056], ["Ga", 0.1683, 0.1675, 0.058], ["Ga", 0.3353, 0.5012, 0.0572], ["Ga", 0.501, 0.8327, 0.0571], ["Ga", 0.4994, 0.3319, 0.0566], ["Ga", 0.6667, 0.6666, 0.0577], ["Ga", 0.8342, 0.9997, 0.0558], ["Ga", 0.6664, 0.1661, 0.057], ["Ga", 0.8336, 0.4986, 0.0567], ["Ga", 0.0021, 0.8343, 0.0572], ["Ga", 0.9986, 0.3334, 0.0568], ["N", 0.0, 0.5, 0.071], ["N", 0.1667, 0.8333, 0.071], ["N", 0.0, 0.0, 0.071], ["N", 0.1667, 0.3333, 0.071], ["N", 0.3333, 0.6667, 0.071], ["N", 0.3333, 0.1667, 0.071], ["N", 0.5, 0.5, 0.071], ["N", 0.6667, 0.8333, 0.071], ["N", 0.5, 0.0, 0.071], ["N", 0.6667, 0.3333, 0.071], ["N", 0.8333, 0.6667, 0.071], ["N", 0.8333, 0.1667, 0.071], ["Ga", 0.0, 0.5, 0.1138], ["Ga", 0.1667, 0.8333, 0.1138], ["Ga", 0.0, 0.0, 0.1138], ["Ga", 0.1667, 0.3333, 0.1138], ["Ga", 0.3333, 0.6667, 0.1138], ["Ga", 0.3333, 0.1667, 0.1138], ["Ga", 0.5, 0.5, 0.1138], ["Ga", 0.6667, 0.8333, 0.1138], ["Ga", 0.5, 0.0, 0.1138], ["Ga", 0.6667, 0.3333, 0.1138], ["Ga", 0.8333, 0.6667, 0.1138], ["Ga", 0.8333, 0.1667, 0.1138], ["N", 0.1667, 0.6667, 0.1279], ["N", 0.3333, 1.0, 0.1279], ["N", 0.1667, 0.1667, 0.1279], ["N", 0.3333, 0.5, 0.1279], ["N", 0.5, 0.8333, 0.1279], ["N", 0.5, 0.3333, 0.1279], ["N", 0.6667, 0.6667, 0.1279], ["N", 0.8333, 1.0, 0.1279], ["N", 0.6667, 0.1667, 0.1279], ["N", 0.8333, 0.5, 0.1279], ["N", 0.0, 0.8333, 0.1279], ["N", 1.0, 0.3333, 0.1279], ["Ga", 0.1667, 0.6667, 0.1708], ["Ga", 0.3333, 1.0, 0.1708], ["Ga", 0.1667, 0.1667, 0.1708], ["Ga", 0.3333, 0.5, 0.1708], ["Ga", 0.5, 0.8333, 0.1708], ["Ga", 0.5, 0.3333, 0.1708], ["Ga", 0.6667, 0.6667, 0.1708], ["Ga", 0.8333, 1.0, 0.1708], ["Ga", 0.6667, 0.1667, 0.1708], ["Ga", 0.8333, 0.5, 0.1708], ["Ga", 0.0, 0.8333, 0.1708], ["Ga", 1.0, 0.3333, 0.1708], ["N", 0.0, 0.5, 0.1848], ["N", 0.1667, 0.8333, 0.1848], ["N", 0.0, 0.0, 0.1848], ["N", 0.1667, 0.3333, 0.1848], ["N", 0.3333, 0.6667, 0.1848], ["N", 0.3333, 0.1667, 0.1848], ["N", 0.5, 0.5, 0.1848], ["N", 0.6667, 0.8333, 0.1848], ["N", 0.5, 0.0, 0.1848], ["N", 0.6667, 0.3333, 0.1848], ["N", 0.8333, 0.6667, 0.1848], ["N", 0.8333, 0.1667, 0.1848], ["Ga", 0.0, 0.5, 0.2277], ["Ga", 0.1667, 0.8333, 0.2277], ["Ga", 0.0, 0.0, 0.2277], ["Ga", 0.1667, 0.3333, 0.2277], ["Ga", 0.3333, 0.6667, 0.2277], ["Ga", 0.3333, 0.1667, 0.2277], ["Ga", 0.5, 0.5, 0.2277], ["Ga", 0.6667, 0.8333, 0.2277], ["Ga", 0.5, 0.0, 0.2277], ["Ga", 0.6667, 0.3333, 0.2277], ["Ga", 0.8333, 0.6667, 0.2277], ["Ga", 0.8333, 0.1667, 0.2277], ["N", 0.1667, 0.6667, 0.2417], ["N", 0.3333, 1.0, 0.2417], ["N", 0.1667, 0.1667, 0.2417], ["N", 0.3333, 0.5, 0.2417], ["N", 0.5, 0.8333, 0.2417], ["N", 0.5, 0.3333, 0.2417], ["N", 0.6667, 0.6667, 0.2417], ["N", 0.8333, 1.0, 0.2417], ["N", 0.6667, 0.1667, 0.2417], ["N", 0.8333, 0.5, 0.2417], ["N", 0.0, 0.8333, 0.2417], ["N", 1.0, 0.3333, 0.2417], ["H", 0.3333, 1.0, 0.2641], ["H", 0.1667, 0.1667, 0.2641], ["H", 0.3333, 0.5, 0.2641], ["H", 0.5, 0.8333, 0.2641], ["H", 0.6667, 0.6667, 0.2641], ["H", 0.6667, 0.1667, 0.2641], ["H", 0.8333, 0.5, 0.2641], ["H", 0.0, 0.8333, 0.2641], ["H", 1.0, 0.3333, 0.2641], ["O", 0.5872, 0.8583, 0.8847], ["O", 0.9088, 0.9983, 0.8244], ["O", 0.5188, 0.9524, 0.7546], ["Si", 0.0557, 0.558, 0.7582], ["Al", 0.9682, 0.2569, 0.9004], ["Si", 0.089, 0.7185, 0.8749], ["O", 0.7763, 0.2619, 0.7034], ["O", 0.5305, 0.2388, 0.7095], ["Si", 0.3053, 0.9758, 0.6669], ["O", 0.3045, 0.4716, 0.7063], ["O", 0.0896, 0.0412, 0.8599], ["O", 0.6241, 0.2749, 0.8445], ["Al", 0.2052, 0.2994, 0.7236], ["Al", 0.0755, 0.0186, 0.8179], ["O", 0.1315, 0.6711, 0.8443], ["O", 0.9515, 0.3908, 0.7523], ["O", 0.6716, 0.3318, 0.6586], ["Si", 0.8307, 0.0267, 0.7593], ["O", 0.1992, 0.4505, 0.837], ["O", 0.1303, 0.0446, 0.9692], ["O", 0.62, 0.0909, 0.9142], ["O", 0.9288, 0.6894, 0.8761], ["O", 0.4168, 0.765, 0.7026], ["O", 0.6256, 0.5961, 0.7798], ["Si", 0.4274, 0.4125, 0.8938], ["O", 0.9977, 0.1045, 0.7661], ["O", 0.1304, 0.4406, 0.9146], ["Al", 0.153, 0.766, 0.809], ["Al", 0.2934, 0.365, 0.8355], ["Al", 0.7761, 0.1144, 0.694], ["O", 0.7582, 0.4855, 0.7081], ["O", 0.1625, 0.3417, 0.6534], ["O", 0.0896, 0.8786, 0.8095], ["Si", 0.7335, 0.2154, 0.9346], ["O", 0.3994, 0.2204, 0.9595], ["O", 0.0411, 0.0586, 0.6541], ["Si", 0.2331, 0.0458, 0.8741], ["Si", 0.6747, 0.7165, 0.7563], ["Al", 0.0722, 0.4901, 0.8282], ["O", 0.3457, 0.1131, 0.8473], ["O", 0.7952, 0.1623, 0.9603], ["O", 0.3799, 0.8737, 0.9093], ["Si", 0.9223, 0.014, 0.8591], ["Si", 0.8795, 0.7742, 0.8972], ["Al", 0.3505, 0.6229, 0.7278], ["O", 0.1729, 0.3727, 0.9657], ["O", 0.4602, 0.4736, 0.6539], ["O", 0.7569, 0.87, 0.7713], ["O", 0.7295, 0.5257, 0.8239], ["O", 0.4995, 0.0831, 0.8048], ["O", 0.2025, 0.6125, 0.7424], ["O", 0.7742, 0.0056, 0.725], ["O", 0.3139, 0.9869, 0.7015], ["Si", 0.7042, 0.6644, 0.9491], ["Si", 0.6827, 0.3291, 0.694], ["O", 0.4745, 0.9385, 0.9631], ["O", 0.5997, 0.9806, 0.6898], ["Si", 0.6075, 0.5641, 0.8152], ["O", 0.7794, 0.7066, 0.7327], ["O", 0.1755, 0.2086, 0.8099], ["O", 0.7684, 0.3426, 0.7946], ["O", 0.2113, 0.8696, 0.9541], ["Si", 0.0993, 0.2515, 0.784], ["Si", 0.185, 0.3413, 0.9326], ["O", 0.7342, 0.6718, 0.9143], ["Si", 0.8671, 0.6308, 0.7233], ["Si", 0.533, 0.3378, 0.9429], ["Si", 0.4841, 0.8294, 0.6698], ["Al", 0.3283, 0.4929, 0.6678], ["O", 0.2756, 0.6739, 0.9496], ["O", 0.3494, 0.6589, 0.6541], ["O", 0.3448, 0.4032, 0.9243], ["O", 0.5334, 0.3597, 0.908], ["O", 0.3138, 0.3108, 0.8704], ["O", 0.5383, 0.7146, 0.7399], ["Si", 0.53, 0.961, 0.892], ["Si", 0.4938, 0.121, 0.8387], ["O", 0.3749, 0.0772, 0.7555], ["O", 0.6422, 0.7603, 0.9606], ["O", 0.1914, 0.8831, 0.8735], ["O", 0.2649, 0.0896, 0.9077], ["O", 0.9936, 0.7221, 0.7002], ["O", 0.9969, 0.8811, 0.9181], ["Si", 0.0382, 0.1898, 0.6681], ["O", 0.0476, 0.213, 0.7027], ["O", 0.5803, 0.4959, 0.9594], ["O", 0.0055, 0.517, 0.9577], ["O", 0.5086, 0.5686, 0.8824], ["O", 0.856, 0.312, 0.9124], ["O", 0.6138, 0.83, 0.6529], ["O", 0.1066, 0.6513, 0.905], ["O", 0.6334, 0.7021, 0.8324], ["Si", 0.9983, 0.6976, 0.6659], ["O", 0.8772, 0.1622, 0.6593], ["O", 0.4532, 0.4343, 0.8188], ["O", 0.6628, 0.3056, 0.9525], ["O", 0.9989, 0.3069, 0.7996], ["O", 0.1534, 0.8419, 0.6541], ["O", 0.846, 0.6913, 0.9642], ["Al", 0.1528, 0.985, 0.9357], ["O", 0.8228, 0.8579, 0.8754], ["Si", 0.759, 0.3971, 0.8277], ["Si", 0.1202, 0.5664, 0.9324], ["Al", 0.5705, 0.8944, 0.7255], ["O", 0.0782, 0.5866, 0.794], ["O", 0.0653, 0.1958, 0.9198], ["Si", 0.3776, 0.1308, 0.7225], ["O", 0.7772, 0.1273, 0.7726], ["O", 0.3392, 0.1186, 0.6519], ["O", 0.9032, 0.427, 0.8427], ["O", 0.9589, 0.6261, 0.7505], ["O", 0.8701, 0.7051, 0.6515], ["O", 0.505, 0.0147, 0.8611], ["O", 0.203, 0.3544, 0.7596], ["Al", 0.6154, 0.7343, 0.8686], ["Si", 0.3423, 0.8455, 0.9432], ["O", 0.0126, 0.5666, 0.6549], ["Si", 0.8638, 0.2908, 0.7795], ["Si", 0.4238, 0.9865, 0.7758], ["O", 0.9053, 0.1372, 0.8721], ["O", 0.3028, 0.8421, 0.7888], ["O", 0.2815, 0.1996, 0.7201], ["O", 0.4145, 0.922, 0.6524]]}, "structure_after_r2scan": {"lattice_angstrom": [[9.567, 5.524, 0.0], [-9.567, 5.524, 0.0], [0.0, 0.0, 45.626]], "sites_fractional": [["Ga", 0.9973, 0.5075, 0.6172], ["Ga", 0.1642, 0.8345, 0.6114], ["Ga", 0.0032, 0.0041, 0.616], ["Ga", 0.1671, 0.3358, 0.6121], ["Ga", 0.3326, 0.6669, 0.6138], ["Ga", 0.3344, 0.1673, 0.6145], ["Ga", 0.4974, 0.4975, 0.6163], ["Ga", 0.6597, 0.8306, 0.6155], ["Ga", 0.4921, 0.9945, 0.613], ["Ga", 0.6652, 0.3351, 0.6195], ["Ga", 0.8309, 0.6692, 0.6137], ["Ga", 0.8335, 0.1643, 0.6177], ["N", 0.166, 0.6676, 0.6006], ["N", 0.3311, 0.9991, 0.599], ["N", 0.1694, 0.1698, 0.6002], ["N", 0.3318, 0.5013, 0.5998], ["N", 0.4964, 0.8328, 0.5993], ["N", 0.5021, 0.3327, 0.6017], ["N", 0.6626, 0.6661, 0.6014], ["N", 0.8318, 0.9989, 0.6024], ["N", 0.6653, 0.1644, 0.6043], ["N", 0.8289, 0.4986, 0.6015], ["N", 0.0003, 0.8391, 0.5998], ["N", 0.9953, 0.336, 0.6028], ["Ga", 0.1665, 0.6659, 0.5579], ["Ga", 0.3333, 0.0003, 0.557], ["Ga", 0.1673, 0.1665, 0.5578], ["Ga", 0.334, 0.5004, 0.5577], ["Ga", 0.4996, 0.833, 0.5574], ["Ga", 0.5011, 0.3336, 0.559], ["Ga", 0.6657, 0.6663, 0.5586], ["Ga", 0.8332, 0.9998, 0.559], ["Ga", 0.6672, 0.1674, 0.5595], ["Ga", 0.8322, 0.4989, 0.5589], ["Ga", 0.9995, 0.8345, 0.5576], ["Ga", 0.9985, 0.3339, 0.5589], ["N", 0.0, 0.5, 0.544], ["N", 0.1667, 0.8333, 0.544], ["N", 0.0, 0.0, 0.544], ["N", 0.1667, 0.3333, 0.544], ["N", 0.3333, 0.6667, 0.544], ["N", 0.3333, 0.1667, 0.544], ["N", 0.5, 0.5, 0.544], ["N", 0.6667, 0.8333, 0.544], ["N", 0.5, 0.0, 0.544], ["N", 0.6667, 0.3333, 0.544], ["N", 0.8333, 0.6667, 0.544], ["N", 0.8333, 0.1667, 0.544], ["Ga", 0.0, 0.5, 0.5011], ["Ga", 0.1667, 0.8333, 0.5011], ["Ga", 0.0, 0.0, 0.5011], ["Ga", 0.1667, 0.3333, 0.5011], ["Ga", 0.3333, 0.6667, 0.5011], ["Ga", 0.3333, 0.1667, 0.5011], ["Ga", 0.5, 0.5, 0.5011], ["Ga", 0.6667, 0.8333, 0.5011], ["Ga", 0.5, 0.0, 0.5011], ["Ga", 0.6667, 0.3333, 0.5011], ["Ga", 0.8333, 0.6667, 0.5011], ["Ga", 0.8333, 0.1667, 0.5011], ["N", 0.1667, 0.6667, 0.4871], ["N", 0.3333, 1.0, 0.4871], ["N", 0.1667, 0.1667, 0.4871], ["N", 0.3333, 0.5, 0.4871], ["N", 0.5, 0.8333, 0.4871], ["N", 0.5, 0.3333, 0.4871], ["N", 0.6667, 0.6667, 0.4871], ["N", 0.8333, 1.0, 0.4871], ["N", 0.6667, 0.1667, 0.4871], ["N", 0.8333, 0.5, 0.4871], ["N", 0.0, 0.8333, 0.4871], ["N", 1.0, 0.3333, 0.4871], ["Ga", 0.1667, 0.6667, 0.4442], ["Ga", 0.3333, 1.0, 0.4442], ["Ga", 0.1667, 0.1667, 0.4442], ["Ga", 0.3333, 0.5, 0.4442], ["Ga", 0.5, 0.8333, 0.4442], ["Ga", 0.5, 0.3333, 0.4442], ["Ga", 0.6667, 0.6667, 0.4442], ["Ga", 0.8333, 1.0, 0.4442], ["Ga", 0.6667, 0.1667, 0.4442], ["Ga", 0.8333, 0.5, 0.4442], ["Ga", 0.0, 0.8333, 0.4442], ["Ga", 1.0, 0.3333, 0.4442], ["N", 0.0, 0.5, 0.4301], ["N", 0.1667, 0.8333, 0.4301], ["N", 0.0, 0.0, 0.4301], ["N", 0.1667, 0.3333, 0.4301], ["N", 0.3333, 0.6667, 0.4301], ["N", 0.3333, 0.1667, 0.4301], ["N", 0.5, 0.5, 0.4301], ["N", 0.6667, 0.8333, 0.4301], ["N", 0.5, 0.0, 0.4301], ["N", 0.6667, 0.3333, 0.4301], ["N", 0.8333, 0.6667, 0.4301], ["N", 0.8333, 0.1667, 0.4301], ["Ga", 0.0, 0.5, 0.3873], ["Ga", 0.1667, 0.8333, 0.3873], ["Ga", 0.0, 0.0, 0.3873], ["Ga", 0.1667, 0.3333, 0.3873], ["Ga", 0.3333, 0.6667, 0.3873], ["Ga", 0.3333, 0.1667, 0.3873], ["Ga", 0.5, 0.5, 0.3873], ["Ga", 0.6667, 0.8333, 0.3873], ["Ga", 0.5, 0.0, 0.3873], ["Ga", 0.6667, 0.3333, 0.3873], ["Ga", 0.8333, 0.6667, 0.3873], ["Ga", 0.8333, 0.1667, 0.3873], ["N", 0.1667, 0.6667, 0.3732], ["N", 0.3333, 1.0, 0.3732], ["N", 0.1667, 0.1667, 0.3732], ["N", 0.3333, 0.5, 0.3732], ["N", 0.5, 0.8333, 0.3732], ["N", 0.5, 0.3333, 0.3732], ["N", 0.6667, 0.6667, 0.3732], ["N", 0.8333, 1.0, 0.3732], ["N", 0.6667, 0.1667, 0.3732], ["N", 0.8333, 0.5, 0.3732], ["N", 0.0, 0.8333, 0.3732], ["N", 1.0, 0.3333, 0.3732], ["H", 0.3333, 1.0, 0.3509], ["H", 0.1667, 0.1667, 0.3509], ["H", 0.3333, 0.5, 0.3509], ["H", 0.5, 0.8333, 0.3509], ["H", 0.6667, 0.6667, 0.3509], ["H", 0.6667, 0.1667, 0.3509], ["H", 0.8333, 0.5, 0.3509], ["H", 0.0, 0.8333, 0.3509], ["H", 1.0, 0.3333, 0.3509], ["Ga", 0.0023, 0.4999, 0.9976], ["Ga", 0.1698, 0.8409, 0.9973], ["Ga", 0.0124, 0.005, 0.0004], ["Ga", 0.1666, 0.335, 0.0036], ["Ga", 0.3347, 0.6671, 0.0006], ["Ga", 0.321, 0.1625, 0.9964], ["Ga", 0.5084, 0.4986, 0.0015], ["Ga", 0.667, 0.8258, 0.9987], ["Ga", 0.497, 0.9946, 0.0009], ["Ga", 0.6659, 0.3276, 0.0006], ["Ga", 0.8395, 0.6675, 0.0031], ["Ga", 0.8311, 0.1651, 0.9988], ["N", 0.1696, 0.6705, 0.0122], ["N", 0.3329, 0.0028, 0.0132], ["N", 0.1711, 0.1752, 0.0168], ["N", 0.3421, 0.5055, 0.0136], ["N", 0.5028, 0.829, 0.0143], ["N", 0.5006, 0.3297, 0.0139], ["N", 0.6698, 0.6643, 0.0159], ["N", 0.8364, 0.9979, 0.0114], ["N", 0.6631, 0.162, 0.014], ["N", 0.8341, 0.4945, 0.0132], ["N", 0.0065, 0.8346, 0.0149], ["N", 0.9956, 0.3333, 0.0142], ["Ga", 0.1663, 0.6678, 0.0561], ["Ga", 0.3326, 0.001, 0.0559], ["Ga", 0.1683, 0.1676, 0.0579], ["Ga", 0.3354, 0.5012, 0.0571], ["Ga", 0.5009, 0.8327, 0.0569], ["Ga", 0.4994, 0.3319, 0.0565], ["Ga", 0.6667, 0.6666, 0.0576], ["Ga", 0.8341, 0.9997, 0.0556], ["Ga", 0.6662, 0.1661, 0.0568], ["Ga", 0.8334, 0.4985, 0.0565], ["Ga", 0.0021, 0.8342, 0.0571], ["Ga", 0.9985, 0.3334, 0.0566], ["N", 0.0, 0.5, 0.071], ["N", 0.1667, 0.8333, 0.071], ["N", 0.0, 0.0, 0.071], ["N", 0.1667, 0.3333, 0.071], ["N", 0.3333, 0.6667, 0.071], ["N", 0.3333, 0.1667, 0.071], ["N", 0.5, 0.5, 0.071], ["N", 0.6667, 0.8333, 0.071], ["N", 0.5, 0.0, 0.071], ["N", 0.6667, 0.3333, 0.071], ["N", 0.8333, 0.6667, 0.071], ["N", 0.8333, 0.1667, 0.071], ["Ga", 0.0, 0.5, 0.1138], ["Ga", 0.1667, 0.8333, 0.1138], ["Ga", 0.0, 0.0, 0.1138], ["Ga", 0.1667, 0.3333, 0.1138], ["Ga", 0.3333, 0.6667, 0.1138], ["Ga", 0.3333, 0.1667, 0.1138], ["Ga", 0.5, 0.5, 0.1138], ["Ga", 0.6667, 0.8333, 0.1138], ["Ga", 0.5, 0.0, 0.1138], ["Ga", 0.6667, 0.3333, 0.1138], ["Ga", 0.8333, 0.6667, 0.1138], ["Ga", 0.8333, 0.1667, 0.1138], ["N", 0.1667, 0.6667, 0.1279], ["N", 0.3333, 1.0, 0.1279], ["N", 0.1667, 0.1667, 0.1279], ["N", 0.3333, 0.5, 0.1279], ["N", 0.5, 0.8333, 0.1279], ["N", 0.5, 0.3333, 0.1279], ["N", 0.6667, 0.6667, 0.1279], ["N", 0.8333, 1.0, 0.1279], ["N", 0.6667, 0.1667, 0.1279], ["N", 0.8333, 0.5, 0.1279], ["N", 0.0, 0.8333, 0.1279], ["N", 1.0, 0.3333, 0.1279], ["Ga", 0.1667, 0.6667, 0.1708], ["Ga", 0.3333, 1.0, 0.1708], ["Ga", 0.1667, 0.1667, 0.1708], ["Ga", 0.3333, 0.5, 0.1708], ["Ga", 0.5, 0.8333, 0.1708], ["Ga", 0.5, 0.3333, 0.1708], ["Ga", 0.6667, 0.6667, 0.1708], ["Ga", 0.8333, 1.0, 0.1708], ["Ga", 0.6667, 0.1667, 0.1708], ["Ga", 0.8333, 0.5, 0.1708], ["Ga", 0.0, 0.8333, 0.1708], ["Ga", 1.0, 0.3333, 0.1708], ["N", 0.0, 0.5, 0.1848], ["N", 0.1667, 0.8333, 0.1848], ["N", 0.0, 0.0, 0.1848], ["N", 0.1667, 0.3333, 0.1848], ["N", 0.3333, 0.6667, 0.1848], ["N", 0.3333, 0.1667, 0.1848], ["N", 0.5, 0.5, 0.1848], ["N", 0.6667, 0.8333, 0.1848], ["N", 0.5, 0.0, 0.1848], ["N", 0.6667, 0.3333, 0.1848], ["N", 0.8333, 0.6667, 0.1848], ["N", 0.8333, 0.1667, 0.1848], ["Ga", 0.0, 0.5, 0.2277], ["Ga", 0.1667, 0.8333, 0.2277], ["Ga", 0.0, 0.0, 0.2277], ["Ga", 0.1667, 0.3333, 0.2277], ["Ga", 0.3333, 0.6667, 0.2277], ["Ga", 0.3333, 0.1667, 0.2277], ["Ga", 0.5, 0.5, 0.2277], ["Ga", 0.6667, 0.8333, 0.2277], ["Ga", 0.5, 0.0, 0.2277], ["Ga", 0.6667, 0.3333, 0.2277], ["Ga", 0.8333, 0.6667, 0.2277], ["Ga", 0.8333, 0.1667, 0.2277], ["N", 0.1667, 0.6667, 0.2417], ["N", 0.3333, 1.0, 0.2417], ["N", 0.1667, 0.1667, 0.2417], ["N", 0.3333, 0.5, 0.2417], ["N", 0.5, 0.8333, 0.2417], ["N", 0.5, 0.3333, 0.2417], ["N", 0.6667, 0.6667, 0.2417], ["N", 0.8333, 1.0, 0.2417], ["N", 0.6667, 0.1667, 0.2417], ["N", 0.8333, 0.5, 0.2417], ["N", 0.0, 0.8333, 0.2417], ["N", 1.0, 0.3333, 0.2417], ["H", 0.3333, 1.0, 0.2641], ["H", 0.1667, 0.1667, 0.2641], ["H", 0.3333, 0.5, 0.2641], ["H", 0.5, 0.8333, 0.2641], ["H", 0.6667, 0.6667, 0.2641], ["H", 0.6667, 0.1667, 0.2641], ["H", 0.8333, 0.5, 0.2641], ["H", 0.0, 0.8333, 0.2641], ["H", 1.0, 0.3333, 0.2641], ["O", 0.5851, 0.8576, 0.8848], ["O", 0.9059, 0.9978, 0.8246], ["O", 0.5164, 0.9525, 0.7551], ["Si", 0.0532, 0.5581, 0.7587], ["Al", 0.9659, 0.2567, 0.9004], ["Si", 0.0856, 0.7181, 0.8749], ["O", 0.777, 0.2637, 0.7039], ["O", 0.5311, 0.2403, 0.71], ["Si", 0.3052, 0.9771, 0.6676], ["O", 0.304, 0.473, 0.707], ["O", 0.0863, 0.0408, 0.8602], ["O", 0.6214, 0.2742, 0.8452], ["Al", 0.205, 0.3009, 0.7243], ["Al", 0.0723, 0.0186, 0.8182], ["O", 0.1284, 0.6708, 0.8445], ["O", 0.9489, 0.3909, 0.753], ["O", 0.6723, 0.3328, 0.6589], ["Si", 0.8283, 0.0269, 0.7601], ["O", 0.1969, 0.4515, 0.8374], ["O", 0.1289, 0.0426, 0.9692], ["O", 0.6166, 0.0892, 0.9143], ["O", 0.9252, 0.6882, 0.8762], ["O", 0.4156, 0.7652, 0.7032], ["O", 0.6241, 0.5958, 0.7802], ["Si", 0.4253, 0.4127, 0.8938], ["O", 0.9954, 0.1045, 0.7668], ["O", 0.1277, 0.4402, 0.9146], ["Al", 0.1493, 0.766, 0.8093], ["Al", 0.2912, 0.3662, 0.8358], ["Al", 0.7757, 0.1155, 0.6948], ["O", 0.7576, 0.487, 0.7085], ["O", 0.1622, 0.3432, 0.654], ["O", 0.0857, 0.8782, 0.8099], ["Si", 0.7305, 0.2134, 0.9346], ["O", 0.3977, 0.22, 0.9595], ["O", 0.0408, 0.0603, 0.6545], ["Si", 0.23, 0.0452, 0.8743], ["Si", 0.6728, 0.7166, 0.7568], ["Al", 0.0693, 0.4896, 0.8286], ["O", 0.343, 0.1127, 0.8476], ["O", 0.7917, 0.1603, 0.9603], ["O", 0.3773, 0.8722, 0.9093], ["Si", 0.9191, 0.0134, 0.8593], ["Si", 0.8766, 0.7734, 0.8973], ["Al", 0.3485, 0.6235, 0.7285], ["O", 0.1717, 0.3732, 0.9657], ["O", 0.4588, 0.4746, 0.6545], ["O", 0.7544, 0.87, 0.772], ["O", 0.7272, 0.5254, 0.8246], ["O", 0.4972, 0.0831, 0.8052], ["O", 0.2002, 0.6129, 0.7429], ["O", 0.7727, 0.0064, 0.7257], ["O", 0.3139, 0.9887, 0.7022], ["Si", 0.7021, 0.663, 0.949], ["Si", 0.6831, 0.3304, 0.6945], ["O", 0.4719, 0.9369, 0.9631], ["O", 0.5994, 0.9819, 0.6904], ["Si", 0.6057, 0.5637, 0.8156], ["O", 0.7779, 0.7077, 0.7332], ["O", 0.1728, 0.2087, 0.8105], ["O", 0.7664, 0.3426, 0.7954], ["O", 0.2093, 0.8685, 0.9541], ["Si", 0.0973, 0.2518, 0.7846], ["Si", 0.1832, 0.3418, 0.9326], ["O", 0.7316, 0.6707, 0.9143], ["Si", 0.8659, 0.6322, 0.7238], ["Si", 0.531, 0.3369, 0.9428], ["Si", 0.4839, 0.8307, 0.6705], ["Al", 0.3276, 0.4943, 0.6686], ["O", 0.2727, 0.6728, 0.9496], ["O", 0.3494, 0.6603, 0.6547], ["O", 0.3431, 0.4038, 0.9244], ["O", 0.5309, 0.3593, 0.908], ["O", 0.3105, 0.3112, 0.8707], ["O", 0.5362, 0.7149, 0.7405], ["Si", 0.5271, 0.9596, 0.892], ["Si", 0.4913, 0.1207, 0.839], ["O", 0.374, 0.079, 0.7561], ["O", 0.6404, 0.7589, 0.9608], ["O", 0.1879, 0.8825, 0.8737], ["O", 0.2625, 0.0886, 0.9079], ["O", 0.9926, 0.7238, 0.7008], ["O", 0.9941, 0.8798, 0.9182], ["Si", 0.0379, 0.1912, 0.6687], ["O", 0.0475, 0.2139, 0.7033], ["O", 0.5793, 0.4946, 0.9595], ["O", 0.0037, 0.5169, 0.9578], ["O", 0.5068, 0.5689, 0.8826], ["O", 0.8534, 0.3111, 0.9126], ["O", 0.6135, 0.8312, 0.6535], ["O", 0.1034, 0.6509, 0.9051], ["O", 0.6317, 0.702, 0.8326], ["Si", 0.9976, 0.6991, 0.6665], ["O", 0.8764, 0.1625, 0.6599], ["O", 0.451, 0.4344, 0.8192], ["O", 0.6599, 0.3033, 0.9525], ["O", 0.997, 0.3072, 0.8001], ["O", 0.1531, 0.8435, 0.6548], ["O", 0.844, 0.6901, 0.964], ["Al", 0.1504, 0.9833, 0.9357], ["O", 0.8199, 0.8575, 0.8756], ["Si", 0.7567, 0.3968, 0.8286], ["Si", 0.1174, 0.566, 0.9323], ["Al", 0.5689, 0.8949, 0.7261], ["O", 0.0756, 0.5865, 0.7945], ["O", 0.063, 0.196, 0.92], ["Si", 0.378, 0.133, 0.723], ["O", 0.7752, 0.1276, 0.7734], ["O", 0.3392, 0.1196, 0.6525], ["O", 0.9011, 0.427, 0.8435], ["O", 0.957, 0.6268, 0.751], ["O", 0.8697, 0.7066, 0.652], ["O", 0.5023, 0.0136, 0.8612], ["O", 0.2019, 0.3547, 0.7603], ["Al", 0.6134, 0.734, 0.8686], ["Si", 0.3398, 0.8442, 0.9431], ["O", 0.0119, 0.5682, 0.6554], ["Si", 0.8619, 0.2912, 0.7802], ["Si", 0.4212, 0.9866, 0.7763], ["O", 0.902, 0.1365, 0.8724], ["O", 0.2991, 0.8423, 0.7891], ["O", 0.2817, 0.2016, 0.7205], ["O", 0.4146, 0.9235, 0.6531]]}, "definitions": "The barrier for holes is the channel's valence edge less the insulator's, and that for electrons is the insulator's conduction edge less the channel's. By our own rule, the glass's valence edge passes over one filled level for every 20 anions, which in oxides usually puts it 0.2 to 0.7 eV under the highest, and with nitrogen can put it further. Its conduction edge passes over up to as many empty levels that are spread over fewer than ten atoms.", "notes_on_the_results": {"known_limit": "Against 12 measured cases on GaN and SiC, ten of this method's conduction edges were within about 0.8 eV, as often high as low. MgO's was about 3 eV too low, and that of an oxide of Al and Ti 1.5 eV too high. So a change in the barrier for electrons between insulators was no better than predicting none. "}, "run_times": ["r²SCAN and HSE06 on the channel's crystal (4 atoms): 11 s on 16 vCPUs (Intel Xeon).", "melt, quench and vibrations of the glass with PET-MAD, 6 runs (114 atoms): 998 to 3,211 s each on 4 vCPUs (AMD EPYC, Intel Xeon).", "r²SCAN relaxation of the glass in the DFT code, 6 runs (114 atoms): 89 to 119 s each on 16 vCPUs (AMD EPYC).", "levels of the glass in the DFT code, once with HSE06 and twice with dielectric-dependent PBE0, 6 runs (114 atoms): 182 to 553 s each on 16 vCPUs (AMD EPYC).", "melt and quench of the insulator on the channel with PET-MAD, 10 runs (291 atoms): 747 to 2,075 s each on 16 vCPUs (AMD EPYC, Intel Xeon).", "r²SCAN relaxation of the stack in the DFT code, 10 runs (381 atoms): 231 to 730 s each on 16 vCPUs (AMD EPYC)."]}